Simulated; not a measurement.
{"formula": "Ba8In6O17", "space_group": "C2/m", "property": "elastic stiffness", "method": {"name": "r²SCAN, from the stresses under strains of about 1% with the atoms relaxed, at 0 K", "program": "dft", "known_error": "In our tests of r²SCAN on semiconductors and insulators without moments, the bulk modulus was typically 6% from the measured one (167 crystals), and the shear modulus 4%, mostly too high (57)."}, "notes": ["The constants are the independent ones, in Voigt's notation, with x along a and y in the plane of a and b.", "The first three moduli are a polycrystal's, as Hill's means of Reuss's and Voigt's bounds, and they give the sound speeds and the Debye temperature. The hydrostatic bulk modulus is a single crystal's, in the limit of zero pressure. The minimum conductivity is Cahill's estimate of what vibrations alone would carry in the same solid fully disordered, at high temperature, and isn't the crystal's.", "An elastically stable crystal can still have unstable vibrations.", "The remaining notes are on the crystal's structure and ground state.", "The gap of an oxide of Zn, Cd, In or tetravalent Sn in r²SCAN is often half the real one."], "structure": {"cell": {"a": 6.122, "b": 29.406, "c": 6.107, "beta": 90.07}, "sites": [["Ba", "8j", 0.2429, 0.2055, 0.7654], ["Ba", "8j", 0.2431, 0.4316, 0.2573], ["In", "4i", 0.2368, 0, 0.2361], ["In", "8j", 0.229, 0.3598, 0.726], ["O", "2a", 0, 0, 0], ["O", "2b", 0, 0.5, 0], ["O", "2c", 0, 0, 0.5], ["O", "4g", 0, 0.3629, 0], ["O", "4h", 0, 0.1339, 0.5], ["O", "4h", 0, 0.3415, 0.5], ["O", "8j", 0.1841, 0.2074, 0.1946], ["O", "8j", 0.189, 0.432, 0.6927]], "relaxed_in": "r²SCAN", "starting_structure": "a calculated one from the Materials Project"}, "values": {"bulk_modulus_GPa": 86.6, "shear_modulus_GPa": 36.9, "young_modulus_GPa": 97.0, "poisson_ratio": 0.31, "elastically_stable": true, "elastic_constants_GPa": {"C11": 131, "C12": 78.1, "C13": 52.0, "C22": 155, "C23": 73.4, "C33": 121, "C44": 40.5, "C55": 46.2, "C66": 37.3, "C15": -14.9, "C25": -9.8, "C35": -14.1, "C46": -12.1}, "density_g_per_cm3": 6.22, "hydrostatic_bulk_modulus_GPa": 82.8, "bulk_modulus_bounds_GPa": [82.8, 90.4], "shear_modulus_bounds_GPa": [35.5, 38.4], "universal_anisotropy_index": 0.5, "bulk_over_shear_modulus": 2.35, "young_moduli_along_x_y_z_GPa": [87.3, 90.3, 82.6], "linear_compressibilities_along_x_y_z_per_TPa": [4.89, 1.55, 5.64], "longitudinal_sound_speed_km_per_s": 4.67, "transverse_sound_speed_km_per_s": 2.44, "mean_sound_speed_km_per_s": 2.73, "debye_temperature_K": 311, "minimum_lattice_thermal_conductivity_W_per_m_K": 0.78}, "ground_state": {"method": "r²SCAN", "program": "dft", "energy_above_hull_meV_per_atom": 80, "magnetic_order": "none"}, "notes_on_the_results": {"notes": ["The remaining notes are on the crystal's structure and ground state.", "The crystal's relaxation began in space group P-1 with 31 atoms in the primitive cell, and ended within 0.03 Å of the higher symmetry of space group C2/m."]}, "run_times": {"this_property": ["r²SCAN relaxation in a fixed cell for the elastic constants, 4 runs (31 atoms, 112 k-points): from 26 s (1 step) to 81 s (7 steps) on 16 vCPUs (AMD EPYC), summing to 3.9 min.", "r²SCAN relaxation in a fixed cell for the elastic constants, 9 runs (31 atoms, 112 k-points): from 6 s (6 steps) to 7 s (7 steps) on one H100 GPU, summing to 56 s.", "r²SCAN single point for the elastic constants (31 atoms, 112 k-points): 64 s on 4 vCPUs (Intel Xeon 6975P-C).", "Together these used 67 vCPU-minutes and 56 s of an H100."]}}